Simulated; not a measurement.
{"formula": "CaCu4Zn", "space_group": "F-43m", "property": "orbital make-up of the electronic states", "method": {"name": "r²SCAN, with Löwdin's projections of the states", "program": "our DFT code", "known_error": "In our tests on 61 crystals, our DFT code and VASP agreed within 0.05 eV on a centre and 1 point on a share nine times in ten, but another choice of orbitals often changes a share by 10 to 60% of itself, and typically moves a centre by 0.1 eV, or by 0.3 for an early metal's d and 0.7 for a metal's p."}, "notes": ["Our DFT code projects the states on free atoms' orbitals, made orthogonal by Löwdin's method, and our own script averages over energy, so counts and shares are approximate.", "A shell's centre is the mean energy of the middle 80% of its filled states, over all its element's atoms, and its marks are the means around their 10% and 90% points. Its count includes its share of the bonds, so a formally empty shell has one too.", "In our tests against measurement (in arXiv:1505.05245 and arXiv:2007.11150), r²SCAN put the d states of Zn and Cd 1.6 to 3.2 eV too high.", "Energies are from the Fermi level, and states are counted down to −12 eV, or −17 for Zn 3d. A shell may have gaps between its marks, so its centre is a mean and needn't be a level. Weight in a distant band can pull a mark far out, and the centre too.", "Densities of states are of both spins, and are converged to about 5%, except beside narrow peaks and in dips. Those at the Fermi level are averaged over about 0.1 eV, so beside a steep edge they take in its tail.", "The empty d shell of Ca is projected on for the shares, and not for the counts.", "The d shell of Ca is wide enough to take in part of the neighbours' states, so its weight at the Fermi level can be too high."], "caution": "Some of these results are doubtful; see the notes after them.", "values": {"filled_shells": {"Cu 3d": {"electrons_per_atom": 9.8, "centre_eV": -3.08, "lower_mark_eV": -4.2, "upper_mark_eV": -2.1}, "Zn 3d": {"electrons_per_atom": 10.0, "centre_eV": -7.38, "lower_mark_eV": -7.5, "upper_mark_eV": -7.3}}, "states_at_the_fermi_level_per_eV_per_atom": 0.57, "mean_states_per_eV_per_atom_in_ranges_from_the_fermi_level": {"−1.5 to 0 eV": 0.32, "−0.3 to 0 eV": 0.54, "0 to 0.3 eV": 0.47, "0 to 1.5 eV": 0.23}, "shares_at_the_fermi_level_percent": {"Ca 3d": 24, "Cu 3d": 19, "the rest": 56}, "states_at_the_fermi_level_per_eV_per_atom_of_its_element": {"Ca 3d": 0.84, "Cu 3d": 0.16, "Zn 3d": 0.003}}, "structure": {"cell": {"a": 7.052}, "sites": [["Ca", "4a", 0, 0, 0], ["Cu", "16e", 0.6239, 0.6239, 0.6239], ["Zn", "4c", 0.25, 0.25, 0.25]], "relaxed_in": "r²SCAN", "starting_structure": "a calculated one from the Alexandria database"}, "ground_state": {"method": "r²SCAN", "program": "our DFT code", "energy_above_hull_meV_per_atom": 63, "magnetic_order": "none"}, "notes_on_the_results": {"notes": ["Within 1.5 eV of the Fermi level the density of states, per eV and atom and averaged over about 0.1 eV, is highest (0.59) at −0.05 eV. It stays above half of that from −0.62 to +0.58 eV. Within 1.5 eV of the Fermi level it is lowest (0.037) at +1.30 eV.", "The rest of the states lies in shells that aren't named, such as most elements' outer s, or in no orbital, as between the atoms. At the Fermi level it is so large that the named shells are a poor description. Most metals' empty p shells aren't projected on, so their neighbours' counts and shares take in part of that weight."]}, "run_times": {"this_property": ["Our DFT code, r²SCAN single point with density of states, 2 runs (6 atoms, 9×9×9 k-mesh, 16×16×16 k-mesh for the density of states): 18 s each on 4 vCPUs (AMD EPYC).", "Of these, the runs added for the analysis of the shells (methods run: r²SCAN) used 72 vCPU-seconds.", "Of these, the runs added for the analysis of the Fermi level (methods run: r²SCAN) used 72 vCPU-seconds.", "A calculation may also rest on runs that weren't added for it."]}}